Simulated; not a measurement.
{"formula": "Hf(AsO4)F", "space_group": "C2/m", "property": "relaxed structure and formation energy", "method": {"name": "r²SCAN", "program": "dft", "known_error": "On oxides and halides in our tests, it missed measured formation enthalpies by 0.07 eV per atom and volumes by 1% on average. Its competing phases and elements may have used any of our builds. Put on one zero, their energies agreed within 0.13 meV per atom in nine of ten, but about one magnetic run in fifty ended in another state."}, "notes": ["A learned potential took the relaxation's first steps, and DFT finished it. No distortion of lower symmetry was looked for, except any that an order of spins or orbitals brings, so the crystal may be unstable against one.", "The values with spin–orbit coupling rest on a further run, with no atom moved. All the others leave it out.", "The hull is built from a list of measured and predicted phases of these elements, in the same method. Most of those were relaxed by a learned potential and then loosely by DFT, which in a few left the potential's cell as it was.", "In our tests the cohesive energies of 22 transition metals missed by 0.4 eV per atom on average, and a compound carries its elements' errors in proportion.", "A label such as O1 counts that element's sites, in the structure's order.", "Our list of phases has no other structure of this formula, so none was compared.", "The gap in r²SCAN is typically 20 to 30% too narrow, by our tests."], "values": {"formation_energy_eV_per_atom": -2.629, "energy_above_hull_meV_per_atom": 0, "cohesive_energy_eV_per_atom": 5.7, "band_gap_eV": 5.5, "gap_is_direct": false, "least_direct_gap_eV": 5.52, "density_g_per_cm3": 6.24, "volume_Å3_per_atom": 12.8, "magnetic_order": "none", "formation_energy_with_spin_orbit_eV_per_atom": -2.626, "band_gap_with_spin_orbit_eV": 5.49, "least_direct_gap_with_spin_orbit_eV": 5.51, "dimensions_of_bonding": 3, "is_polar": false, "nearest_neighbours_Å": {"As–O": 1.65, "Hf–O": 2.05, "Hf–F": 2.08}, "neighbours": {"Hf": "6 O (4 at 2.05 to 2.12 and 2 at 2.38 Å) and 2 F at 2.08 and 2.22 Å", "As": "4 O (2 at 1.65 and 2 at 1.71 Å) [AsO₄ tetrahedron, angles 93 to 116°]", "O1": "1 As at 1.65 Å and 1 Hf at 2.12 Å (As–O–Hf 146°)", "O2": "1 As at 1.65 Å and 1 Hf at 2.05 Å (As–O–Hf 160°)", "O3": "1 As at 1.71 Å and 2 Hf at 2.11 and 2.38 Å", "F": "2 Hf at 2.08 and 2.22 Å (115° apart)"}, "shortest_distances_of_other_pairs_Å": {"Hf–Hf": 3.63}, "lowest_mixture_of_other_formulas": [{"formula": "Hf2O(AsO4)2", "space_group": "C2/m", "share_of_atoms": 0.464, "formation_energy_eV_per_atom": -2.492, "structure_is_by_analogy": true}, {"formula": "HfAs2O7", "space_group": "P2_1/c", "share_of_atoms": 0.357, "formation_energy_eV_per_atom": -2.077, "structure_is_by_analogy": true}, {"formula": "HfF4", "space_group": "P4_2/m", "share_of_atoms": 0.179, "formation_energy_eV_per_atom": -4.076, "structure_is_by_analogy": true}], "energy_above_that_mixture_meV_per_atom": -3}, "structure": {"cell": {"a": 8.796, "b": 6.658, "c": 6.416, "beta": 107.49}, "sites": [["Hf", "4i", 0.2153, 0, 0.1179], ["As", "4i", 0.3503, 0, 0.7064], ["O", "4i", 0.2308, 0, 0.4533], ["O", "4i", 0.4565, 0, 0.2644], ["O", "8j", 0.1962, 0.3142, 0.1401], ["F", "4i", 0.0239, 0, 0.8335]], "relaxed_in": "r²SCAN", "before_relaxation": {"source": "a calculated one from the Alexandria database", "space_group": "C2/m", "cell": {"a": 8.887, "b": 6.718, "c": 6.493, "beta": 107.74}, "sites": [["Hf", "4i", 0.2153, 0, 0.117], ["As", "4i", 0.35, 0, 0.7063], ["O", "4i", 0.2304, 0, 0.45], ["O", "4i", 0.4549, 0, 0.2621], ["O", "8j", 0.1983, 0.3135, 0.1394], ["F", "4i", 0.0236, 0, 0.8349]]}}, "notes_on_the_results": {"notes": ["Through its 6 O and 2 F, Hf shares edges with 3 Hf and 1 As, and corners with 4 As. Through its 4 O, As shares an edge with 1 Hf, and corners with 4 Hf.", "The formation energy is relative to hcp Hf, black As (not its usual form), O₂ molecules and F₂ molecules.", "The HfF₄ in the mixture lies 6 meV per atom below a measured form, which is in space group C2/c (COD 1539700).", "The relaxed crystal is itself among the listed phases, one from Alexandria.", "No moments survive from a start with parallel spins.", "The band gap is indirect, from a point near k = (0.33, 0.58, −0.13) to Γ. The least direct gap lies at the zone-boundary point k = (1, 0, 0). Here k is in the reciprocal axes of the conventional cell."]}, "run_times": {"relaxation_and_ground_state": ["The learned potential PET-MAD, first guess at the structure, which DFT may not use (14 atoms): 16 s on 4 vCPUs (Intel Xeon).", "r²SCAN single point, 2 runs (14 atoms): 9 s (45 k-points) and 16 s (48 k-points, spin-polarised) on 4 vCPUs (AMD EPYC).", "r²SCAN single point (14 atoms, 245 k-points): 8 s on 16 vCPUs (AMD EPYC).", "r²SCAN relaxation (14 atoms, 48 k-points, 6 steps): 18 s on 4 vCPUs (AMD EPYC).", "r²SCAN single point with band energies (14 atoms, 48 k-points, bands at 114 k-points): 8 s on 16 vCPUs (AMD EPYC).", "r²SCAN single point with band energies (14 atoms, 48 k-points, bands at 31 k-points): 18 s on 4 vCPUs (AMD EPYC).", "r²SCAN+SOC single point with band energies (14 atoms, 45 k-points, bands at 11 k-points): 11 s on 16 vCPUs (AMD EPYC).", "Together these used 12 vCPU-minutes."]}}